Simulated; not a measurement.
{"formula": "Na2CaMnCl6", "space_group": "R3", "property": "relaxed structure and formation energy", "method": {"name": "r²SCAN+U+rVV10 (U = 1.7 eV on Mn)", "program": "dft", "known_error": "On oxides and halides with a U in our tests, it missed measured formation enthalpies by 0.03 eV per atom and volumes by 2% on average. Its competing phases and elements may have used any of our builds. Put on one zero, their energies agreed within 0.13 meV per atom in nine of ten, but about one magnetic run in fifty ended in another state."}, "notes": ["A learned potential took the relaxation's first steps, and DFT finished it. No distortion of lower symmetry was looked for, except any that an order of spins or orbitals brings, so the crystal may be unstable against one.", "The hull is built from a list of measured and predicted phases of these elements, in the same method. Most of those were relaxed by a learned potential and then loosely by DFT, which in a few left the potential's cell as it was.", "The energies of the metals with a U, and of O₂, F₂ and Cl₂, each have a shift that is fitted to measured formation enthalpies.", "A label such as Na1 counts that element's sites, in the structure's order.", "The formation energy is relative to bcc Na, fcc Ca, Mn's fitted energy and Cl₂'s fitted energy.", "Our list of phases has no other structure of this formula, so none was compared.", "In our tests on five chlorides and bromides, the gap in r²SCAN with a U was up to 1.5 eV too narrow.", "r²SCAN+U+rVV10 can choose the wrong magnetic order, or give one to a crystal that really has none."], "caution": "Some of these results are doubtful; see the notes after them.", "structure": {"cell": {"a": 6.791, "c": 18.115}, "sites": [["Na", "3a", 0, 0, 0], ["Na", "3a", 0, 0, 0.4976], ["Ca", "3a", 0, 0, 0.1999], ["Mn", "3a", 0, 0, 0.6981], ["Cl", "9b", -0.0011, 0.3688, 0.4372], ["Cl", "9b", 0.0462, 0.6844, 0.2753]], "relaxed_in": "r²SCAN+U+rVV10 (U = 1.7 eV on Mn)", "before_relaxation": {"source": "a calculated one from the Alexandria database", "space_group": "R3", "cell": {"a": 6.902, "c": 18.328}, "sites": [["Na", "3a", 0, 0, 0], ["Na", "3a", 0, 0, 0.4983], ["Ca", "3a", 0, 0, 0.2029], ["Mn", "3a", 0, 0, 0.7012], ["Cl", "9b", 0.0014, 0.3773, 0.4403], ["Cl", "9b", 0.0535, 0.6917, 0.2791]]}}, "values": {"formation_energy_eV_per_atom": -2.129, "energy_above_hull_meV_per_atom": 20, "band_gap_eV": 4.94, "gap_is_direct": false, "least_direct_gap_eV": 5.21, "density_g_per_cm3": 2.44, "volume_Å3_per_atom": 24.11, "magnetic_order": "ferromagnetic", "kind_of_order_is_decided_in_this_method": false, "net_moment_μB_per_formula_unit": 5.0, "dimensions_of_bonding": 3, "is_polar": true, "nearest_neighbours_Å": {"Mn–Cl": 2.53, "Ca–Cl": 2.69, "Na–Cl": 2.7}, "neighbours": {"Na1": "6 Cl (3 at 2.70 and 3 at 2.85 Å) [NaCl₆ octahedron, angles 79 to 106°]", "Na2": "6 Cl (3 at 2.74 and 3 at 2.85 Å) [NaCl₆ octahedron, angles 76 to 105°]", "Ca": "6 Cl (3 at 2.69 and 3 at 2.76 Å) [CaCl₆ octahedron, angles 85 to 96°]", "Mn": "6 Cl (3 at 2.53 and 3 at 2.58 Å) [MnCl₆ octahedron, angles 85 to 95°]", "Cl1": "1 Mn at 2.53 Å, 2 Na at 2.74 and 2.85 Å and 1 Ca at 2.76 Å", "Cl2": "1 Mn at 2.58 Å, 1 Ca at 2.69 Å and 2 Na at 2.70 and 2.85 Å"}, "shortest_distances_of_other_pairs_Å": {"Na–Ca": 3.62, "Na–Mn": 3.63}, "lowest_mixture_of_other_formulas": [{"formula": "Na6MnCl8", "space_group": "Fm-3m", "share_of_atoms": 0.5, "formation_energy_eV_per_atom": -2.003, "structure_is_from": "the Materials Project"}, {"formula": "CaCl2", "space_group": "Pbca", "share_of_atoms": 0.3, "formation_energy_eV_per_atom": -2.734, "structure_is_by_analogy": true}, {"formula": "MnCl2", "space_group": "R-3m", "share_of_atoms": 0.2, "formation_energy_eV_per_atom": -1.635, "structure_is_from": "the Materials Project"}], "energy_above_that_mixture_meV_per_atom": 20}, "notes_on_the_results": {"notes": ["Another state ties with parallel spins, which are shown by convention.", "The lowest orders that were compared lie within 1 meV per magnetic atom of each other, so in this method the crystal would order only below about 10 K, if at all, unless other pairs of spins couple more strongly.", "Through its 6 Cl, Na1 shares a face with 1 Ca, edges with 3 Mn, and corners with 6 Na (Na–Cl–Na 123 to 128°) and 3 Ca. Through its 6 Cl, Na2 shares a face with 1 Mn, edges with 3 Ca, and corners with 6 Na (Na–Cl–Na 123 to 128°) and 3 Mn. Through its 6 Cl, Ca shares a face with 1 Na, edges with 3 Na, and corners with 3 Na and 6 Mn. Through its 6 Cl, Mn shares a face with 1 Na, edges with 3 Na, and corners with 3 Na and 6 Ca.", "The CaCl₂ in the mixture lies 10 meV per atom below a measured form, which is in space group Pnnm (COD 1011280).", "The magnetic order is undecided, since the lowest states are too close to rank with confidence.", "The gap depends on the order: in r²SCAN+U+rVV10 and on the same k-points, another state, with opposed spins and no net moment, has a gap that is 0.09 eV wider.", "Occupations of the d shells' natural orbitals, out of 1 for each spin, with U = 1.7 eV on Mn: Mn, majority 1.00 × 3, 0.99 × 2 and minority 0.09 × 2, 0.02 × 3.", "The band gap runs from the top of the valence bands at the zone-boundary point k = (0.5, 0, 0.5) in the majority spin to the bottom of the conduction bands at the zone-boundary point k = (0, 0.5, 1) in the other. The least direct gap within one spin lies at Γ. Here k is in the reciprocal axes of the conventional cell."]}, "run_times": {"relaxation_and_ground_state": ["The learned potential PET-OMat, first guess at the structure, which DFT may not use (10 atoms): 10 s on 4 vCPUs (Intel Xeon).", "r²SCAN+U+rVV10 single point, 4 runs (spin-polarised): from 7 s (10 atoms, 3×3×3 k-mesh, light settings) to 18 s (10 atoms, 50 k-points) on 4 vCPUs (Intel Xeon), summing to 43 s.", "r²SCAN+U+rVV10 single point, 4 runs (spin-polarised): from 8 s (20 atoms, 16 k-points, light settings) to 21 s (20 atoms, 98 k-points) on 16 vCPUs (Intel Xeon), summing to 53 s.", "r²SCAN+U+rVV10 relaxation (10 atoms, 50 k-points, spin-polarised, 5 steps): 9 s on 16 vCPUs (Intel Xeon).", "r²SCAN+U+rVV10 single point with band energies, 2 runs (10 atoms, 196 k-points, spin-polarised): 9 s (bands at 18 k-points) and 21 s (bands at 42 k-points) on 16 vCPUs.", "Together these used 28 vCPU-minutes."]}}